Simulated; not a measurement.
{"formula": "Th5Sc3", "space_group": "P4/mmm", "property": "electric field gradients and quadrupole couplings", "method": {"name": "r²SCAN", "program": "dft", "known_error": "In our tests on 74 crystals, 83 quadrupole couplings of various elements lay typically 10% from the measured ones, and within 25% four times in five, though small ones can be far off."}, "notes": ["The gradients are for atoms at rest. Vzz is the tensor's principal value of largest size. A coupling is the size of eQVzz/h, for the isotope's tabulated quadrupole moment Q (Stone, IAEA, INDC(NDS)-0833, 2021). A site's number counts its element's sites in the structure's order.", "Spin–orbit coupling is left out, which can move the gradients at and beside Th. In our tests it moved some heavy elements' by next to nothing, and Bi's in Bi₂Se₃ by over half.", "We haven't compared a gradient at Th1, Th2 and Th3 with measurement, so the known error doesn't cover it."], "values": {"sites": {"Th1": {"Vzz_1e21_V_per_m2": -21.5, "asymmetry": 0.0, "isotope": "229Th", "quadrupole_coupling_size_MHz": 1620, "highest_NQR_line_MHz": 486}, "Th2": {"Vzz_1e21_V_per_m2": -16.7, "asymmetry": 0.0, "isotope": "229Th", "quadrupole_coupling_size_MHz": 1254, "highest_NQR_line_MHz": 376}, "Th3": {"Vzz_1e21_V_per_m2": -15.0, "asymmetry": 0.0, "isotope": "229Th", "quadrupole_coupling_size_MHz": 1131, "highest_NQR_line_MHz": 339}, "Sc1": {"Vzz_1e21_V_per_m2": 0.7, "asymmetry": 0.0, "Vzz_axis": "along c", "isotope": "45Sc", "quadrupole_coupling_size_MHz": 3.71, "highest_NQR_line_MHz": 0.794}, "Sc2": {"Vzz_1e21_V_per_m2": 1.32, "asymmetry": 0.0, "Vzz_axis": "along c", "isotope": "45Sc", "quadrupole_coupling_size_MHz": 7.03, "highest_NQR_line_MHz": 1.51}}}, "structure": {"cell": {"a": 3.492, "c": 19.445}, "sites": [["Th", "1a", 0, 0, 0], ["Th", "2g", 0, 0, 0.2442], ["Th", "2h", 0.5, 0.5, 0.3761], ["Sc", "1b", 0, 0, 0.5], ["Sc", "2h", 0.5, 0.5, 0.1202]], "relaxed_in": "r²SCAN", "starting_structure": "a calculated one from the Alexandria database"}, "ground_state": {"method": "r²SCAN", "program": "dft", "energy_above_hull_meV_per_atom": 50, "magnetic_order": "none"}, "notes_on_the_results": {"notes": ["At Th1, Th2 and Th3, a coarser mesh of k-points may change the gradient by up to a quarter, or by 0.04 × 10²¹ V/m² where it is small."]}, "run_times": {"this_property": ["r²SCAN single point with electric field gradients (8 atoms, 1,734 k-points): 19 s on 16 vCPUs (Intel Xeon).", "r²SCAN single point with electric field gradients (8 atoms, 784 k-points): 38 s on 4 vCPUs (Intel Xeon).", "Together these used 7.6 vCPU-minutes."]}}